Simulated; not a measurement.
{"formula": "UH8C14O6", "space_group": "C2/m", "property": "phonon spectrum", "method": {"name": "harmonic phonons by finite displacements in r²SCAN+rVV10", "program": "Our DFT code for the forces and phonopy 4.13 for the interpolation, with our own scripts for the force constants and sums", "known_error": "In our tests of r²SCAN, 11 of 136 crystals with a measured structure had an imaginary mode, and in 7 crystals whose lowest mode was at 20i to 73i cm⁻¹, VASP's lay within 9 cm⁻¹ of it."}, "notes": ["The force constants are from frozen waves at 6 distinct wavevectors, on a superlattice that is at least 10 Å across.", "The LO–TO splitting is from Born charges and ε∞ found by perturbation theory in our DFT code with r²SCAN.", "The zone's boundary is listed only where a wave doubles the cell.", "The dispersion's lines are in the reciprocal axes of the conventional cell, and run from Γ up to the wave that doubles the primitive cell. A point with * is interpolated, which is least sure for the lowest branches, and can make a real mode imaginary. At ζ = 0 the longitudinal modes have their shift for that direction.", "A negative frequency is an imaginary one.", "Wavevectors q are in the reciprocal axes of the conventional cell. After ≡ comes the shortest equivalent one.", "The vibrations are calculated without spin–orbit coupling, which can shift them with such heavy atoms.", "The remaining notes are on the crystal's structure and ground state.", "The gap in r²SCAN+rVV10 is typically 20 to 30% too narrow, by our tests.", "With spin–orbit coupling a gap in r²SCAN+rVV10 is usually too narrow, so it needn't be nearer the real one than the gap without."], "caution": "Some of these results are doubtful; see the notes after them.", "values": {"has_imaginary_modes": true, "most_imaginary_frequency_cm-1": -57, "most_imaginary_at": "q = (0, 0, 1/2)", "highest_frequency_cm-1": 3216, "optical_frequencies_at_gamma_cm-1": [50, 73, 98, 99, 113, 129, 132, 142, 148, 150, 176, 193, 222, 222, 225, 236, 247, 250, 303, 308, 326, 419, 428, 433, 439, 458, 541, 548, 580, 582, 636, 655, 671, 709, 714, 753, 769, 803, 842, 848, 854, 869, 871, 878, 888, 928, 989, 999, 1001, 1016, 1020, 1034, 1037, 1136, 1159, 1176, 1177, 1211, 1256, 1299, 1328, 1328, 1359, 1370, 1385, 1437, 1437, 1438, 1473, 1475, 1523, 1559, 1589, 1603, 1631, 1638, 3176, 3176, 3178, 3179, 3195, 3198, 3213, 3216], "frequencies_at_zone_boundary_cm-1": {"q = (0, 0, 1/2)": [-57, 43, 58, 62, 62, 89, 91, 100, 111, 120, 147, 150, 163, 192, 193, 208, 235, 238, 240, 243, 255, 312, 321, 327, 400, 420, 427, 434, 467, 538, 557, 582, 601, 637, 659, 669, 715, 720, 753, 777, 806, 839, 845, 848, 860, 868, 881, 896, 927, 994, 996, 1007, 1008, 1021, 1032, 1037, 1139, 1162, 1176, 1177, 1205, 1248, 1298, 1329, 1330, 1363, 1375, 1381, 1416, 1438, 1443, 1490, 1521, 1557, 1563, 1604, 1610, 1631, 1637, 3175, 3177, 3179, 3179, 3195, 3198, 3213, 3216], "q = (1/2, 1/2, 1/2)": [-35, 41, 44, 49, 63, 83, 87, 103, 116, 124, 135, 136, 173, 198, 202, 214, 223, 233, 242, 260, 261, 306, 310, 315, 402, 418, 431, 439, 464, 533, 560, 577, 602, 638, 657, 675, 714, 721, 748, 779, 806, 839, 844, 852, 858, 868, 879, 897, 927, 994, 996, 1007, 1009, 1020, 1033, 1037, 1139, 1162, 1176, 1177, 1205, 1248, 1298, 1329, 1331, 1362, 1375, 1388, 1412, 1438, 1448, 1484, 1521, 1557, 1574, 1590, 1616, 1633, 1638, 3175, 3176, 3179, 3179, 3195, 3198, 3214, 3215], "q = (1, 0, 1/2) ≡ (0, 1, 1/2)": [20, 37, 54, 54, 54, 67, 87, 100, 113, 126, 142, 155, 164, 192, 194, 205, 238, 239, 244, 247, 251, 311, 318, 322, 405, 415, 427, 434, 463, 538, 556, 583, 601, 637, 657, 669, 710, 723, 753, 782, 805, 840, 845, 848, 856, 869, 876, 898, 927, 994, 996, 1007, 1009, 1019, 1034, 1037, 1139, 1161, 1176, 1177, 1204, 1249, 1298, 1328, 1331, 1364, 1374, 1381, 1418, 1439, 1439, 1495, 1521, 1557, 1561, 1604, 1609, 1631, 1639, 3176, 3176, 3178, 3180, 3195, 3198, 3213, 3216], "q = (1, 0, 0) ≡ (0, 1, 0)": [21, 23, 44, 45, 79, 91, 94, 111, 127, 128, 129, 153, 154, 180, 186, 223, 226, 226, 245, 248, 258, 301, 308, 324, 424, 429, 433, 434, 454, 545, 548, 580, 583, 635, 656, 672, 704, 717, 754, 775, 803, 848, 849, 851, 864, 875, 883, 891, 927, 990, 999, 1000, 1016, 1021, 1033, 1037, 1137, 1158, 1176, 1176, 1210, 1261, 1299, 1327, 1328, 1361, 1368, 1385, 1434, 1438, 1468, 1475, 1476, 1523, 1560, 1589, 1603, 1630, 1642, 3175, 3177, 3177, 3179, 3195, 3198, 3213, 3216], "q = (1/2, 1/2, 0)": [26, 37, 46, 65, 76, 95, 98, 105, 121, 138, 139, 146, 170, 174, 179, 192, 228, 242, 245, 247, 248, 304, 305, 324, 421, 433, 437, 441, 455, 534, 549, 580, 582, 636, 656, 676, 707, 716, 749, 773, 804, 839, 852, 862, 867, 869, 873, 890, 941, 990, 999, 1000, 1016, 1022, 1033, 1037, 1137, 1158, 1175, 1178, 1214, 1254, 1299, 1328, 1328, 1359, 1369, 1425, 1430, 1438, 1442, 1461, 1487, 1523, 1559, 1588, 1604, 1630, 1640, 3176, 3177, 3177, 3179, 3195, 3198, 3214, 3215]}, "dispersion_cm-1": {"(ζ, 0, 0)": {"ζ = 0": [0, 0, 0, 50, 74, 98, 99, 113, 129, 132, 142, 149, 150, 176, 193, 222, 223, 225, 236, 247, 250, 303, 308, 326, 419, 428, 433, 439, 459, 541, 548, 580, 582, 636, 655, 671, 709, 715, 753, 774, 803, 842, 848, 854, 871, 873, 878, 888, 955, 989, 1000, 1001, 1016, 1020, 1034, 1037, 1136, 1159, 1176, 1177, 1211, 1256, 1299, 1328, 1328, 1359, 1370, 1385, 1437, 1437, 1438, 1473, 1479, 1523, 1559, 1590, 1603, 1631, 1638, 3176, 3177, 3178, 3179, 3195, 3198, 3214, 3216], "ζ = 1/2*": [18, 28, 39, 46, 71, 91, 94, 118, 124, 132, 139, 147, 153, 179, 191, 221, 226, 226, 241, 248, 251, 302, 308, 325, 421, 429, 433, 437, 456, 542, 548, 580, 582, 636, 656, 672, 707, 716, 753, 775, 803, 844, 848, 852, 867, 875, 878, 890, 947, 989, 999, 1000, 1016, 1021, 1033, 1037, 1137, 1159, 1175, 1178, 1211, 1258, 1299, 1328, 1328, 1360, 1369, 1398, 1436, 1437, 1445, 1474, 1478, 1523, 1559, 1589, 1603, 1631, 1640, 3176, 3177, 3177, 3179, 3195, 3198, 3214, 3215], "ζ = 1": [21, 23, 44, 45, 79, 91, 94, 111, 127, 128, 129, 153, 154, 180, 186, 223, 226, 226, 245, 248, 258, 301, 308, 324, 424, 429, 433, 434, 454, 545, 548, 580, 583, 635, 656, 672, 704, 717, 754, 775, 803, 848, 849, 851, 864, 875, 883, 891, 927, 990, 999, 1000, 1016, 1021, 1033, 1037, 1137, 1158, 1176, 1176, 1210, 1261, 1299, 1327, 1328, 1361, 1368, 1385, 1434, 1438, 1468, 1475, 1476, 1523, 1560, 1589, 1603, 1630, 1642, 3175, 3177, 3177, 3179, 3195, 3198, 3213, 3216]}, "(0, ζ, 0)": {"ζ = 0": [0, 0, 0, 50, 73, 98, 99, 113, 129, 134, 142, 148, 150, 176, 193, 222, 222, 227, 236, 250, 258, 303, 308, 326, 419, 433, 439, 441, 458, 541, 548, 580, 582, 636, 655, 672, 709, 714, 753, 769, 803, 842, 848, 854, 869, 871, 878, 888, 928, 989, 999, 1001, 1016, 1022, 1034, 1037, 1136, 1159, 1176, 1177, 1213, 1256, 1299, 1328, 1328, 1359, 1370, 1437, 1437, 1438, 1462, 1473, 1475, 1524, 1559, 1589, 1603, 1631, 1643, 3176, 3176, 3178, 3179, 3195, 3198, 3213, 3216], "ζ = 1/2*": [8, 25, 52, 72, 78, 96, 97, 105, 121, 136, 140, 146, 170, 176, 178, 191, 226, 242, 246, 248, 249, 303, 306, 328, 421, 433, 437, 441, 455, 537, 549, 580, 582, 635, 655, 678, 706, 716, 749, 771, 803, 840, 853, 865, 866, 867, 875, 890, 927, 989, 999, 1000, 1016, 1022, 1033, 1037, 1137, 1158, 1174, 1179, 1215, 1255, 1299, 1327, 1329, 1359, 1369, 1413, 1436, 1441, 1461, 1466, 1485, 1523, 1559, 1588, 1604, 1631, 1643, 3176, 3177, 3177, 3179, 3195, 3198, 3213, 3216], "ζ = 1": [21, 23, 44, 45, 79, 91, 94, 111, 127, 128, 129, 153, 154, 180, 186, 223, 226, 226, 245, 248, 258, 301, 308, 324, 424, 429, 433, 434, 454, 545, 548, 580, 583, 635, 656, 672, 704, 717, 754, 775, 803, 848, 849, 851, 864, 875, 883, 891, 927, 990, 999, 1000, 1016, 1021, 1033, 1037, 1137, 1158, 1176, 1176, 1210, 1261, 1299, 1327, 1328, 1361, 1368, 1385, 1434, 1438, 1468, 1475, 1476, 1523, 1560, 1589, 1603, 1630, 1642, 3175, 3177, 3177, 3179, 3195, 3198, 3213, 3216]}, "(0, 0, ζ)": {"ζ = 0": [0, 0, 0, 50, 73, 98, 99, 113, 129, 132, 142, 148, 150, 184, 193, 222, 225, 227, 236, 247, 266, 303, 318, 326, 419, 428, 433, 439, 460, 541, 548, 582, 589, 636, 655, 671, 709, 715, 753, 773, 803, 842, 848, 854, 871, 871, 878, 888, 928, 989, 999, 1001, 1016, 1020, 1034, 1037, 1136, 1160, 1176, 1177, 1211, 1256, 1299, 1328, 1328, 1361, 1370, 1385, 1437, 1437, 1438, 1473, 1523, 1536, 1559, 1596, 1603, 1631, 1638, 3176, 3177, 3178, 3179, 3195, 3198, 3213, 3216], "ζ = 1/4*": [19, 26, 40, 58, 73, 76, 99, 109, 111, 134, 140, 145, 178, 180, 187, 213, 231, 235, 236, 244, 261, 308, 320, 326, 409, 427, 430, 434, 464, 539, 553, 582, 595, 636, 657, 670, 712, 718, 753, 775, 805, 844, 845, 848, 864, 873, 878, 893, 927, 991, 999, 1002, 1014, 1021, 1033, 1037, 1138, 1161, 1176, 1177, 1208, 1251, 1298, 1328, 1329, 1362, 1372, 1383, 1424, 1439, 1441, 1481, 1522, 1553, 1558, 1602, 1604, 1631, 1638, 3175, 3177, 3179, 3179, 3195, 3198, 3213, 3216], "ζ = 1/2": [-57, 43, 58, 62, 62, 89, 91, 100, 111, 120, 147, 150, 163, 192, 193, 208, 235, 238, 240, 243, 255, 312, 321, 327, 400, 420, 427, 434, 467, 538, 557, 582, 601, 637, 659, 669, 715, 720, 753, 777, 806, 839, 845, 848, 860, 868, 881, 896, 927, 994, 996, 1007, 1008, 1021, 1032, 1037, 1139, 1162, 1176, 1177, 1205, 1248, 1298, 1329, 1330, 1363, 1375, 1381, 1416, 1438, 1443, 1490, 1521, 1557, 1563, 1604, 1610, 1631, 1637, 3175, 3177, 3179, 3179, 3195, 3198, 3213, 3216]}}, "density_of_states": {"bin_width_cm-1": 200, "percent_of_modes": [17, 10, 10, 8, 13, 10, 9, 9, 4, 0, 0, 0, 0, 0, 0, 7, 2], "percent_imaginary": 0.3}, "mean_frequency_cm-1": null, "zero_point_energy_meV_per_atom": null, "vibrational_entropy_J_per_K_mol_atoms": null, "isochoric_heat_capacity_J_per_K_mol_atoms": null}, "structure": {"cell": {"a": 8.88, "b": 14.51, "c": 5.223, "beta": 106.78}, "sites": [["U", "2a", 0, 0, 0], ["H", "8j", 0.1308, 0.2664, 0.2139], ["H", "8j", 0.1335, 0.4342, 0.2147], ["C", "4h", 0, 0.1537, 0.5], ["C", "4h", 0, 0.255, 0.5], ["C", "4h", 0, 0.4491, 0.5], ["C", "8j", 0.0733, 0.3039, 0.3386], ["C", "8j", 0.0741, 0.3991, 0.3404], ["O", "4i", 0.202, 0, 0.0113], ["O", "8j", 0.0475, 0.1115, 0.3253]], "relaxed_in": "r²SCAN+rVV10", "starting_structure": "a measured one from the Crystallography Open Database"}, "ground_state": {"method": "r²SCAN+rVV10", "program": "our DFT code", "energy_above_hull_meV_per_atom": 191, "magnetic_order": "none"}, "notes_on_the_results": {"notes": ["There are imaginary modes at 2 of the 6 wavevectors that were calculated. The lowest calculated mode is 57i cm⁻¹ at q = (0, 0, 1/2). It has 67% of its kinetic energy on C, 18% on H and 14% on O. H moves furthest. So the crystal would distort at 0 K, unless zero-point motion prevents it. Heat can make such a structure stable, which harmonic phonons can't show.", "The optical frequencies at Γ are without the shift of the longitudinal modes, which takes none above the highest.", "The sums over the modes don't count as values, since they need every mode to be real. With every imaginary mode, which is 0.3% of all, taken as a real one of the same size, the sums over the zone give a mean frequency of 986 cm⁻¹, a zero-point energy of 183.4 meV per atom, and at 298 K an entropy of 11.7 and a heat capacity of 10.4 J/(K·mol of atoms). The lowest gap in the spectrum runs from 266 to 301 cm⁻¹."]}, "run_times": {"this_property": ["Our DFT code, r²SCAN+rVV10 single point, 212 runs: from 10 s (29 atoms, 96 k-points) to 47 s (58 atoms, 48 k-points) on 16 vCPUs (AMD EPYC), summing to 1.7 h.", "Our DFT code, r²SCAN DFPT permittivity and Born charges with their ground state (29 atoms, 45 k-points, 96-point k-mesh for the field's response in a reduced basis, 192-point k-mesh for the sum of the electric susceptibility): 2.3 min on 16 vCPUs (AMD EPYC).", "phonopy, phonon spectrum and thermal properties from given force constants (29 atoms): 11 s on 4 vCPUs (AMD EPYC).", "phonopy, phonon density of states from given force constants (29 atoms): 6 s on 4 vCPUs (AMD EPYC).", "phonopy, phonon dispersion from given force constants (29 atoms): 3 s on 4 vCPUs (AMD EPYC).", "Together these used 27 vCPU-hours."]}}